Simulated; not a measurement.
{"formula": "C6H6NO6PZn", "space_group": "P2_1/m", "property": "band gap under pressure", "method": {"name": "r²SCAN+rVV10, from cells of slightly less and more volume with the shape and atoms relaxed, at 0 K", "program": "dft", "known_error": "In our tests of r²SCAN on nine mostly stiff crystals without moments, the gap's dE/d ln V was on average 1.0 eV from the measured one and its dE/dP 7 meV per GPa, though a soft crystal's error per GPa can be many times that."}, "notes": ["Its molecules, chains or layers are only weakly bound to one another, so the modulus, and any slope per GPa, is rough.", "The remaining notes are on the crystal's structure and ground state.", "The gap in r²SCAN+rVV10 is typically 20 to 30% too narrow, by our tests."], "caution": "Some of these results are doubtful; see the notes after them.", "structure": {"cell": {"a": 8.007, "b": 6.48, "c": 8.986, "beta": 114.75}, "sites": [["N", "2e", 0.0301, 0.25, 0.2396], ["H", "2e", 0.2091, 0.25, 0.6521], ["H", "2e", 0.4818, 0.25, 0.3302], ["H", "2e", 0.8073, 0.25, 0.7308], ["H", "2e", 0.9073, 0.25, 0.4002], ["H", "4f", 0.479, 0.6334, 0.8977], ["Zn", "2e", 0.7839, 0.25, 0.0281], ["C", "2e", 0.0386, 0.25, 0.3918], ["C", "2e", 0.1853, 0.25, 0.2167], ["C", "2e", 0.204, 0.25, 0.5296], ["C", "2e", 0.357, 0.25, 0.3495], ["C", "2e", 0.3661, 0.25, 0.5071], ["C", "2e", 0.5454, 0.25, 0.6537], ["P", "2e", 0.1629, 0.25, 0.0048], ["O", "2e", 0.5488, 0.25, 0.7916], ["O", "2e", 0.605, 0.25, 0.1455], ["O", "2e", 0.6911, 0.25, 0.6224], ["O", "2e", 0.9548, 0.25, 0.9022], ["O", "4f", 0.2613, 0.0588, 0.9853]], "relaxed_in": "r²SCAN+rVV10", "starting_structure": "a measured one from the Crystallography Open Database"}, "values": {"gap_slope_with_pressure_meV_per_GPa": -79.9, "gap_slope_with_log_volume_eV": 1.93, "least_direct_gap_slope_with_log_volume_eV": 1.58, "hydrostatic_bulk_modulus_GPa": 24.1}, "ground_state": {"method": "r²SCAN+rVV10", "program": "dft", "energy_above_hull_meV_per_atom": 183, "band_gap_eV": 2.74, "magnetic_order": "none"}, "notes_on_the_results": {"notes": ["With 2% less and more volume (steps of 0.02 in ln V), and the shape and atoms relaxed, the pressure changes by +0.54 and −0.43 GPa, which is a bulk modulus of 24.1 GPa. Each 1% of volume changes a by 0.30%, b by 0.23% and c by 0.79%, and the angles too.", "The r²SCAN+rVV10 gap changes by −40 meV when squeezed and by +37 meV when stretched, so dE/d ln V is 1.93 eV and dE/dP is −79.9 meV per GPa.", "The least direct gap changes by −32 meV when squeezed and by +31 meV when stretched, so its dE/d ln V is 1.58 eV and its dE/dP is −65.5 meV per GPa.", "Its elastic constants didn't settle whether the structure is mechanically stable, and these results are for it with its symmetry kept."]}, "run_times": {"this_property": ["r²SCAN+rVV10 relaxation in a fixed cell, 9 runs (42 atoms, 100 k-points): from 16 s (1 step) to 57 s (7 steps) on 16 vCPUs (AMD EPYC), summing to 5.8 min.", "r²SCAN+rVV10 single point with band energies, 3 runs (42 atoms, 24 k-points, bands at 40 k-points): 13 to 15 s each on 16 vCPUs (AMD EPYC), summing to 42 s.", "Together these used 1.7 vCPU-hours."]}}